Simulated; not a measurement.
{"formula": "TiO2", "space_group": "P4_2/mnm", "property": "point defect", "of": {"defect": "Ir on Ti's site"}, "method": {"name": "HSE06 supercell at one k-point, with the atoms relaxed from where r²SCAN left them after a search in PBEsol, and corrected for its size, with r²SCAN's changes of energy in a larger supercell of 192 atoms", "program": "VASP 6.6.1, with our DFT code for the band gap and the permittivities, and pydefect 0.10.1 for the correction", "known_error": "Twelve levels of V to Ni in five semiconductors, none an oxide or halide, lay 0.2 eV too near the valence band on average and up to 0.75; those tests had no larger supercell, no relaxation in the hybrid and no 4d or 5d guest. This method failed a later check on impurities of many sorts, though it would have passed without the cases in Ge. It missed 11 of 52 measured levels, and we allowed at most a fifth. With each missed one put at a band edge, it was off by 17% of the gap on average, and a guess of mid-gap by 24%. That leaves out 54 more, which it hadn't settled or hadn't been run for. Of the 33 in hosts other than Ge it missed 2, and was off by 9%, against that guess's 24%."}, "notes": ["Charges from +3 to −3 were calculated, in a supercell of 78 atoms whose images lie 9.7 Å apart. There, at one mean-value k-point, away from Γ, VASP relaxed 30 defect structures with PBEsol, and then, with r²SCAN, the best at each charge that the defect held. A relaxation stops, often at its first step in the second functional, once it is predicted to gain under 4 meV more in the first or 8 meV in the second, and that gain is counted. One that runs out of steps may have up to 50 meV left. The size correction (after Kumagai and Oba) uses a static permittivity of over 200.", "Each charge's spin was chosen at a k-point that splits degenerate levels, and in PBEsol unless another came close there, so a higher one may be the true one. Only the nearest neighbours are listed, so longer bonds may be left out.", "In such a compound of Ti, HSE06's gap may be too wide as well as too narrow, and the levels' depths err with it.", "Spin–orbit coupling is left out, though it is strong in the 5d shell of Ir, so any level or spin that involves that shell is less sure.", "The remaining notes are on the crystal's structure and ground state.", "A real form can lie above another if it is made at high pressure or temperature. DFT can also misrank two forms, as r²SCAN puts rutile above anatase, and hcp Co above bcc.", "The gap in r²SCAN is typically 20 to 30% too narrow, by our tests."], "caution": "Some of these results are doubtful; see the notes after them.", "values": {"host_band_gap_eV": 3.4, "stable_charges": [3, 2, 1, 0, -1], "transition_levels": [{"charges": "+3/+2", "above_valence_band_eV": 0.26, "below_conduction_band_eV": 3.14}, {"charges": "+2/+1", "above_valence_band_eV": 0.88, "below_conduction_band_eV": 2.53}, {"charges": "+1/0", "above_valence_band_eV": 1.43, "below_conduction_band_eV": 1.97}, {"charges": "0/-1", "above_valence_band_eV": 1.83, "below_conduction_band_eV": 1.57}], "capture_of_a_carrier": {"charge_before": -1, "captures": "hole", "zero_phonon_line_eV": 1.83, "relaxation_energy_eV": 0.62, "mean_phonon_energy_meV": 86, "huang_rhys_factor": 7.2, "classical_barrier_to_nonradiative_capture_eV": 0.59, "emission_peak_if_radiative_eV": 1.21, "emission_width_at_300_K_eV": 0.57}}, "structure": {"cell": {"a": 4.597, "c": 2.954}, "sites": [["Ti", "2a", 0, 0, 0], ["O", "4f", 0.3046, 0.3046, 0]], "relaxed_in": "r²SCAN", "starting_structure": "a measured one from the Crystallography Open Database"}, "ground_state": {"method": "r²SCAN", "program": "our DFT code", "energy_above_hull_meV_per_atom": 14, "magnetic_order": "none"}, "notes_on_the_results": {"notes": ["VASP then relaxed the perfect cell and five of the defect's structures in HSE06, on the same lattice. The perfect cell's atoms moved by up to 0.01 Å, which gained 0.03 eV, and the defect's structures were given the same moves beforehand. The valence-band top is the perfect cell's highest level, moved by r²SCAN's step from its k-point to the true top. The gap of 3.40 eV is HSE06's by our DFT code on r²SCAN's structure, plus the 0.02 eV by which relaxing widened it at the cell's k-point.", "With r²SCAN, VASP also relaxed the states that are stable or nearly so in a larger supercell, of 192 atoms whose images lie 13.0 Å apart, and corrected them likewise. That changed their energies by +0.27 eV at +3, +0.11 eV at +2, +0.03 eV at +1, −0.01 eV at 0 and +0.02 eV at −1. HSE06 wasn't run in that cell, and its energies at those charges are given the same changes. A still larger cell might move a level by up to as much again, either way.", "As the Fermi level rises through the gap, the defect's charge goes from +3 to +2, then +1, then 0, then −1. (+3/+2) lies 0.26 eV above the valence-band top and 3.14 eV below the conduction-band bottom. (+2/+1) lies 0.88 eV above the valence-band top and 2.53 eV below the conduction-band bottom. (+1/0) lies 1.43 eV above the valence-band top and 1.97 eV below the conduction-band bottom. (0/−1) lies 1.83 eV above the valence-band top and 1.57 eV below the conduction-band bottom.", "Counting from the valence-band top, the study from r²SCAN's energies, in HSE06's gap of 3.38 eV on r²SCAN's structure, has (+3/+2) at 0.56 eV; (+2/+1) at 1.03 eV; (+1/0) at 1.53 eV; (0/−1) at 1.82 eV.", "At a charge of −1, it has 6 O at 2.02 to 2.04 Å, where Ti had 6 O at 1.94 to 1.99 Å. At a charge of 0, with one unpaired electron and 72% of the atoms' spin on one Ir, it has 6 O at 1.96 to 2.02 Å, where Ti had 6 O at 1.94 to 1.99 Å. At a charge of +1, with two unpaired electrons and 63% of the atoms' spin on one Ir, it has 6 O at 1.92 to 1.98 Å, where Ti had 6 O at 1.94 to 1.99 Å. At a charge of +2, with three unpaired electrons and 56% of the atoms' spin on one Ir, it has 6 O at 1.90 to 1.95 Å, where Ti had 6 O at 1.94 to 1.99 Å. At a charge of +3, with two unpaired electrons and 38% of the atoms' spin on one Ir, it has 6 O at 1.88 to 1.91 Å, where Ti had 6 O at 1.94 to 1.99 Å.", "The defect's own relaxation in HSE06 gained 0.04 eV at +3, 0.03 eV at +2, 0.01 eV at +1, 0.02 eV at 0 and 0.02 eV at −1.", "At a charge of −1 the defect can capture a hole from the valence-band top, which frees 1.83 eV. The atoms then move, by 0.9 amu^½ Å in mass-weighted distance, and give 0.62 eV to phonons, so the emission peaks at 1.21 eV. Of that relaxation, 0.28 eV is the correction for the cell's size, mostly for the ions' polarisation beyond it. The motion and its forces are only those within the cell. By the forces that set off that motion, the phonons' mean energy is 86 meV, and so the Huang–Rhys factor is 7.2. That makes the band 0.55 eV wide at half its height in the cold, and 0.57 eV at 300 K. The two states' parabolas cross 0.59 eV up, which is the classical barrier to capture without light. Any error in HSE06's gap passes into these energies. Stiff modes rule the phonons' mean energy, so the Huang–Rhys factor is a lower bound. This isn't the light of a transition within Ir's own d or f shells, which wasn't calculated. In our one test, HSE06 put the emission of C in GaN 0.6 eV too low.", "Where Ir has a partly filled d or f shell, its levels are less sure, since its starting structures and spins come from semilocal functionals, and a hybrid too can misplace such a shell. That near the valence-band top, and at so high a charge, (+3/+2) may not lie in the gap at all, given the error of the correction for the cell's size.", "In r²SCAN another spin lay about as low at a charge of +3. The hybrid may not have been run with that spin, so such a charge may be more stable than it seems here.", "The functionals r²SCAN, HSE06 and DD-RSH-CAM agree that this defect can turn positive (a donor level) or negative (an acceptor level), and that it is stable at a charge of +3, +2, +1, 0 and −1. A level counts here however deep it is, and needn't dope the crystal. Further charges may be stable in r²SCAN and DD-RSH-CAM. Of the levels that can be compared, (+3/+2) differs most: r²SCAN, HSE06 and DD-RSH-CAM put it 17%, 8% and 16% of the way up their gaps, and differ by 9% of the gap. These results aren't independent: each hybrid starts from r²SCAN's structures and spins and tries no other charge, and r²SCAN takes HSE06's band edges.", "Across a series of dopants on Ti's site in this crystal, r²SCAN, HSE06 and DD-RSH-CAM mostly agree on the trend of the levels that all three give as values. Among 10 dopants, 41 pairs of those levels have the same charges and lie at least 5% of the gap apart in some functional, and all three put 37 of these pairs in the same order. That leaves out any level that one of them doesn't settle, on which they may agree less. On whether a dopant can turn positive, negative, both or neither anywhere in the gap, they agree for 12 of the 13 whose stable charges all three give.", "The remaining notes are on the crystal's structure and ground state.", "The crystal lies 14 meV per atom above another structure of this formula, a measured one (COD 7206075) in space group I4_1/amd."]}, "run_times": {"this_property": ["Our DFT code, r²SCAN single point (6 atoms, 144 k-points): 5 s on 4 vCPUs (AMD EPYC).", "Our DFT code, HSE06 single point with band energies (6 atoms, 200 k-points, bands at 3 k-points): 17 s on 16 vCPUs (AMD EPYC).", "Our DFT code, r²SCAN single point with band energies (6 atoms, 490 k-points, bands at 4 k-points): 9 s on 4 vCPUs (Intel Xeon).", "Our DFT code, r²SCAN DFPT Γ-point phonons, permittivity and Born charges with their ground state (6 atoms, 216 k-points, further k-points of its own for the field's response): 23 s on 4 vCPUs (AMD EPYC).", "Our DFT code, r²SCAN DFPT Γ-point phonons with their ground state (6 atoms, 882 k-points): 14 s on 16 vCPUs (AMD EPYC).", "pydefect, finite-size charge corrections, 42 runs: 2 to 3 s each on 4 vCPUs (AMD EPYC), summing to 1.7 min.", "Its runs, timed or not, include those on the perfect crystal, and the semilocal search for the defect's structures."]}}